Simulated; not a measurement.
{"formula": "La3Ni", "space_group": "Pnma", "property": "magnetic order and moments", "units": {"net spin moment": "μB per formula unit"}, "notes": ["A ground state's magnetic order is among collinear orders.", "A ground state's net spin moment is of the spins alone.", "A hybrid's magnetic order is among a few collinear orders from r²SCAN's search.", "The starting structure is a calculated one from the Materials Project, with 16 atoms in the primitive cell.", "Each ground state has the lowest of a few collinear magnetic orders, which needn't be the real crystal's.", "A method without structure_from relaxed the crystal itself. Its time sums all of its runs on this crystal, with any search of magnetic orders. A method with structure_from starts from that ground state, whose runs its time leaves out, and so does one with relaxed_again_from, which then relaxes the crystal by its own method. Runs on elements and free atoms, which many crystals share, are mostly left out too. Machines differ, so like runs' times can differ severalfold. K-points are counted before symmetry."], "calculated": {"the local density approximation": [{"method": "LDA", "program": "our DFT code", "values": {"magnetic order": "none", "net spin moment": 0.0}, "vCPU_hours": 1.4, "longest_run": "Our DFT code, LDA single point (16 atoms, 90 k-points, spin-polarised, light settings): 1.8 min on 4 vCPUs (AMD EPYC)"}], "GGAs": [{"method": "AM05", "program": "VASP 6.6.1", "values": {"magnetic order": "none", "net spin moment": 0.0}}, {"method": "BLYP", "program": "our DFT code", "values": {"magnetic order": "none", "net spin moment": 0.0}, "vCPU_hours": 1.7, "longest_run": "Our DFT code, BLYP single point (16 atoms, 72 k-points, spin-polarised, light settings): 87 s on 4 vCPUs (AMD EPYC)"}, {"method": "PBE", "program": "VASP 6.6.1", "values": {"magnetic order": "none", "net spin moment": 0.0}}, {"method": "PBE", "program": "our DFT code", "values": {"magnetic order": "none", "net spin moment": 0.0}, "vCPU_hours": 1.5, "longest_run": "Our DFT code, PBE single point (16 atoms, 72 k-points, spin-polarised, light settings): 86 s on 4 vCPUs (AMD EPYC)"}, {"method": "PBEsol", "program": "our DFT code", "values": {"magnetic order": "none", "net spin moment": 0.0}, "vCPU_hours": 1.6, "longest_run": "Our DFT code, PBEsol single point (16 atoms, 72 k-points, spin-polarised, light settings): 83 s on 4 vCPUs (AMD EPYC)"}, {"method": "PBEsol", "program": "VASP 6.6.1", "values": {"magnetic order": "none", "net spin moment": 0.0}}, {"method": "revPBE", "program": "our DFT code", "values": {"magnetic order": "none", "net spin moment": 0.0}, "vCPU_hours": 1.5, "longest_run": "Our DFT code, revPBE single point (16 atoms, 72 k-points, spin-polarised, light settings): 75 s on 4 vCPUs (AMD EPYC)"}, {"method": "RPBE", "program": "our DFT code", "values": {"magnetic order": "none", "net spin moment": 0.0}, "vCPU_hours": 1.5, "longest_run": "Our DFT code, RPBE single point (16 atoms, 72 k-points, spin-polarised, light settings): 87 s on 4 vCPUs (AMD EPYC)"}], "GGAs with dispersion forces": [{"method": "BEEF-vdW", "program": "VASP 6.6.1", "values": {"magnetic order": "none", "net spin moment": 0.0}}, {"method": "optB86b-vdW", "program": "VASP 6.6.1", "values": {"magnetic order": "none", "net spin moment": 0.0}}, {"method": "optB88-vdW", "program": "VASP 6.6.1", "values": {"magnetic order": "none", "net spin moment": 0.0}}, {"method": "PBE+D3", "program": "our DFT code", "values": {"magnetic order": "none", "net spin moment": 0.0}, "vCPU_hours": 1.6, "longest_run": "Our DFT code, PBE+D3 single point (16 atoms, 72 k-points, spin-polarised, light settings): 99 s on 4 vCPUs (AMD EPYC)"}, {"method": "rev-vdW-DF2", "program": "VASP 6.6.1", "values": {"magnetic order": "none", "net spin moment": 0.0}}, {"method": "revPBE+D3", "program": "our DFT code", "values": {"magnetic order": "none", "net spin moment": 0.0}, "vCPU_hours": 1.8, "longest_run": "Our DFT code, revPBE+D3 single point (16 atoms, 90 k-points, spin-polarised, light settings): 1.9 min on 4 vCPUs (AMD EPYC)"}, {"method": "rVV10", "program": "VASP 6.6.1", "values": {"magnetic order": "none", "net spin moment": 0.0}}, {"method": "vdW-DF-cx", "program": "VASP 6.6.1", "values": {"magnetic order": "none", "net spin moment": 0.0}}, {"method": "vdW-DF2", "program": "VASP 6.6.1", "values": {"magnetic order": "none", "net spin moment": 0.0}}, {"method": "vdW-DF3-opt2", "program": "VASP 6.6.1", "values": {"magnetic order": "none", "net spin moment": 0.0}}], "meta-GGAs": [{"method": "LAK", "program": "VASP 6.6.1", "qualified_as": {"magnetic order": "undecided"}, "values": {"magnetic order": "ferromagnetic", "net spin moment": 1.04}}, {"method": "MS2", "program": "VASP 6.6.1", "values": {"magnetic order": "none", "net spin moment": 0.0}}, {"method": "revTPSS", "program": "VASP 6.6.1", "values": {"magnetic order": "none", "net spin moment": 0.0}}, {"method": "r²SCAN", "program": "our DFT code", "qualified_as": {"magnetic order": "undecided"}, "values": {"magnetic order": "ferromagnetic", "net spin moment": 0.37}, "vCPU_hours": 4.4, "longest_run": "Our DFT code, r²SCAN single point (16 atoms, 72 k-points, spin-polarised, light settings): 9.4 min on 4 vCPUs (Intel Xeon 6975P-C)"}, {"method": "r²SCAN", "program": "VASP 6.6.1", "qualified_as": {"magnetic order": "undecided"}, "values": {"magnetic order": "ferromagnetic", "net spin moment": 0.43}}, {"method": "r²SCAN+D3", "program": "our DFT code", "values": {"magnetic order": "none", "net spin moment": 0.0}, "vCPU_hours": 4.1, "longest_run": "Our DFT code, r²SCAN+D3 relaxation (16 atoms, 90 k-points, spin-polarised, 9 steps): 3.7 min on 16 vCPUs (Intel Xeon)"}, {"method": "r²SCAN+D4", "program": "our DFT code", "values": {"magnetic order": "none", "net spin moment": 0.0}, "vCPU_hours": 6.8, "longest_run": "Our DFT code, r²SCAN+D4 relaxation (16 atoms, 90 k-points, spin-polarised, 8 steps): 4.8 min on 16 vCPUs (AMD EPYC)"}, {"method": "r²SCAN+rVV10", "program": "our DFT code", "values": {"magnetic order": "none", "net spin moment": 0.0}, "vCPU_hours": 3.6, "longest_run": "Our DFT code, r²SCAN+rVV10 relaxation (16 atoms, 90 k-points, spin-polarised, 9 steps): 4.8 min on 4 vCPUs (Intel Xeon 6975P-C)"}], "hybrid functionals": [{"method": "B3LYP", "program": "our DFT code", "values": {"magnetic order": "none", "net spin moment": 0.0}, "vCPU_hours": 24, "longest_run": "Our DFT code, B3LYP relaxation (16 atoms, 24 k-points, 8 steps): 23 min on 16 vCPUs (AMD EPYC)"}, {"method": "HSE06", "program": "our DFT code", "values": {"magnetic order": "none", "net spin moment": 0.0}, "vCPU_hours": 13, "longest_run": "Our DFT code, HSE06 relaxation (16 atoms, 24 k-points, 6 steps): 12 min on 16 vCPUs (AMD EPYC)"}, {"method": "HSE06+D3", "program": "our DFT code", "values": {"magnetic order": "none", "net spin moment": 0.0}, "vCPU_hours": 13, "longest_run": "Our DFT code, HSE06+D3 single point (16 atoms, 24 k-points, spin-polarised): 14 min on 16 vCPUs (Intel Xeon)"}, {"method": "HSEsol", "program": "our DFT code", "values": {"magnetic order": "none", "net spin moment": 0.0}, "vCPU_hours": 19, "longest_run": "Our DFT code, HSEsol relaxation (16 atoms, 24 k-points, 10 steps): 31 min on 16 vCPUs (Intel Xeon)"}, {"method": "PBE0", "program": "our DFT code", "values": {"magnetic order": "none", "net spin moment": 0.0}, "vCPU_hours": 22, "longest_run": "Our DFT code, PBE0 relaxation (16 atoms, 24 k-points, 9 steps): 23 min on 16 vCPUs (AMD EPYC)"}, {"method": "r²SCAN0", "program": "our DFT code", "qualified_as": {"magnetic order": "with moments that are too faint to trust"}, "values": {"magnetic order": "ferromagnetic", "net spin moment": 0.17}, "vCPU_hours": 52, "longest_run": "Our DFT code, r²SCAN0 relaxation (16 atoms, 24 k-points, spin-polarised, 9 steps): 1.9 h on 16 vCPUs (AMD EPYC)"}, {"method": "r²SCANh", "program": "our DFT code", "qualified_as": {"magnetic order": "with moments that are too faint to trust"}, "values": {"magnetic order": "ferromagnetic", "net spin moment": 1.05}, "vCPU_hours": 36, "longest_run": "Our DFT code, r²SCANh relaxation (16 atoms, 24 k-points, spin-polarised, 10 steps): 79 min on 16 vCPUs (AMD EPYC)"}]}, "without_a_value": [{"methods": ["SCAN in VASP"], "why": "Our set-up doesn't run it."}, {"methods": ["r²SCAN in ABINIT"], "why": "It gave no result. It was stopped before it finished."}, {"methods": ["PBE+U in our DFT code"], "why": "Our set-up doesn't run it: PBE+U's Hubbard U and elements' energies were fitted to oxides, and don't hold in an alloy."}, {"methods": ["r²SCAN-L in VASP"], "why": "Our set-up doesn't run it."}, {"methods": ["OFR2 in VASP"], "why": "Our set-up doesn't run it."}]}